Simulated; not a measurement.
{"formula": "Ti4CuAg", "space_group": "P4/mmm", "property": "plasma frequency and Fermi velocity", "method": {"name": "r²SCAN", "program": "The DFT code and BoltzTraP2 26.3.1", "known_error": "In our tests on 28 metals, its plasma frequencies missed the measured ones by 13% in the median and were mostly too high, most of all in the magnets Fe and FeSn, at 1.7 and 2.6 times the measured."}, "notes": ["BoltzTraP2 interpolated the bands from 507 irreducible k-points. The sums over the Fermi surface are at 300 K, without spin–orbit coupling. The plasma frequency is Drude's, unscreened. All electrons are taken to have one mean free path λ, which isn't calculated. Correlations that make electrons heavier are left out."], "structure": {"cell": {"a": 2.934, "c": 11.245}, "sites": [["Ti", "2g", 0, 0, 0.3186], ["Ti", "2h", 0.5, 0.5, 0.152], ["Cu", "1a", 0, 0, 0], ["Ag", "1d", 0.5, 0.5, 0.5]], "relaxed_in": "r²SCAN", "starting_structure": "a calculated one from the Materials Project"}, "values": {"plasma_frequency_eV": 3.04, "rms_fermi_velocity_1e5_m_per_s": 3.16, "resistivity_times_mean_free_path_1e-16_ohm_m2": 18.3, "lowest_plasma_frequency_eV": 2.71, "highest_plasma_frequency_eV": 3.19, "resistivity_times_mean_free_path_along_best_axis_1e-16_ohm_m2": 16.2, "resistivity_times_mean_free_path_along_worst_axis_1e-16_ohm_m2": 24.9}, "ground_state": {"method": "r²SCAN", "program": "dft", "energy_above_hull_meV_per_atom": 0, "magnetic_order": "none"}, "notes_on_the_results": {"notes": ["The plasma frequency is 3.19 eV in the ab plane and 2.71 along c, with a root mean square of 3.04. On their own k-mesh, these sums have 0.57 states per eV and atom at the Fermi level.", "The resistivity times λ is 16.2 × 10⁻¹⁶ Ω m² in the ab plane and 24.9 along c, with a harmonic mean of 18.3."]}, "run_times": {"this_property": ["r²SCAN single point with band energies, 4 runs (6 atoms, 484 k-points): from 12 s (bands at 84 k-points) to 19 s (bands at 320 k-points) on 4 vCPUs (AMD EPYC), summing to 68 s.", "r²SCAN single point with band energies (6 atoms, 484 k-points, bands at 507 k-points): 10 s on 16 vCPUs (AMD EPYC).", "BoltzTraP2, band interpolation and Boltzmann transport, 3 runs (6 atoms, 5 bands): from 3 s (84 irreducible k-points) to 4 s (507 irreducible k-points) on 4 vCPUs (Intel Xeon), summing to 10 s.", "Together these used 7.9 vCPU-minutes."]}}